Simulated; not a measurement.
{"material": "Ag(111) on Mg-ended KMgF₃(001) (cubic perovskite structure)", "family": "metal films on oxides and halides", "design": {"metal": "Ag(111)", "substrate": "KMgF3(001):Mg"}, "interface": "Ag(111) on Mg-ended KMgF₃(001) (cubic perovskite structure)", "metal_structure": "fcc", "model": "A clean film on a clean face, at 0 K. It is strained to a common cell with at least six of its atoms to a layer, and never to a smaller one or a multiple of that, even where the two lattices match, so it usually meets the face at many different sites. The work of adhesion is the work to part them, or twice the metal's surface energy if that is less. The contact angle follows from it by the Young–Dupré equation.", "method": "r²SCAN+rVV10 with PAW at 450 eV, in the DFT code. The learned potential PET-MAD searched for the face's reconstruction and the film's placing, and DFT relaxed the lowest that it found, with the ceramic's lower half held and the film's outer layers rigid. There is no dipole correction. Each material's crystal and surface energy, and an insulator's band edges, were calculated once beforehand, and aren't among this design's timed runs.", "check_against_measurements": {"summary": "The work of adhesion was compared with published wetting, mostly read at second hand (Harding 1970, Ogino 1973, Li 1992, Gladkikh 2015, and others). Nearly all is of liquid drops, whose works were divided by 0.78, the median ratio of the liquids' measured tensions to the calculated surface energies. On 46 pairs, changes were 0.73 J/m² off, against 0.84 for predicting none, but changes of substrate alone were no better than predicting none, and Fe, Co and Ni on silica came out about 1 J/m² too low. So the least change is supported only for a change of metal. A single contact angle, fitted to all pairs, does better, at 0.60. Pairs that reacted in the laboratory were left out, though some are allowed here, such as Ti on MgO. The angle was not scored, and the height and the barrier are unchecked. Three pairs that were found later, on Y₂O₃ and BaTiO₃, were missed by 0.4 to 0.6 J/m², and leave those figures nearly as they are. Only 16 of the listed crystals were compared, so the rest are unchecked, as are films of Sb, Bi and compounds.", "properties": {"work of adhesion": {"bar": "missed, with an error in a change of 0.73 J/m² where at most 0.45 was allowed, and 73% of signs right where 80% were needed", "least_change_taken_as_resolved": "0.8 J/m²"}}, "failed": {"a work of adhesion's change between two substrates": "an error in a change of 0.68 J/m², against a bar of 0.45 and 0.60 for predicting no change"}}, "known_limit": "The work to part is the strained film's, while the metal's surface energy is the unstrained one. The contact angle, the cap on the work of adhesion and any interface energy therefore mix the two, and may be biased where the strain changes the film's area by over 5%, as it does in this cell. The size of that bias wasn't calculated.", "warnings": ["This face's ending names its highest atoms, or an ionic crystal's highest cation, which needn't make up its whole outer plane."], "work_of_adhesion_J_per_m2": 0.45, "work_to_part_J_per_m2": 0.45, "work_to_part_before_sides_relax_J_per_m2": 0.47, "work_to_part_by_PET_MAD_J_per_m2": 0.2, "given_back_as_sides_relax_J_per_m2": {"film": 0.01, "ceramic": 0.01}, "contact_angle_degrees": 129, "metal_surface_energy_J_per_m2": 1.24, "ceramic_surface_energy_mean_of_both_faces_J_per_m2": 0.71, "first_layer_above_highest_ceramic_atom_angstrom": 2.92, "first_layer_to_nearest_ceramic_atom": {"Ag–K": {"least_angstrom": 4.92, "mean_angstrom": 5.19, "film_atoms": 12, "film_atoms_near_the_least": 7, "near_means_within_angstrom": 0.35}, "Ag–F": {"least_angstrom": 2.96, "mean_angstrom": 3.12, "film_atoms": 12, "film_atoms_near_the_least": 11, "near_means_within_angstrom": 0.35}, "Ag–Mg": {"least_angstrom": 3.2, "mean_angstrom": 3.42, "film_atoms": 12, "film_atoms_near_the_least": 7, "near_means_within_angstrom": 0.35}}, "in_the_top_angstrom_of_a_cell_of_the_bare_face": "2 F and 1 Mg", "area_angstrom2": 78.5, "film_principal_strains": [-0.0278, -0.0645], "angle_as_laid_between_film_shortest_in_plane_bond_and_face_shortest_repeat_degrees": 14.0, "k_mesh": [5, 2, 1], "electron_barrier_with_HSE06_edges_eV": 4.78, "ceramic_HSE06_gap_on_its_mesh_eV": 9.72, "barrier_range_over_the_middle_atoms_eV": 0.12, "barrier_definition": "The bulk's HSE06 conduction edge, lined up on the electrostatic potential at the slab's middle atoms, less the slab's r²SCAN+rVV10 Fermi level. The range is the span of those atoms' line-ups. That span is between single sites of a thin, relaxed slab, and isn't the mean's error. In 173 test designs the innermost atoms alone moved the mean by at most about 0.25 eV.", "bulk_HSE06_and_r2SCAN_edges_seconds_on_16_CPUs": 21, "crystals": ["KMgF₃ is indexed in Pm-3m, with a = 3.962 Å, as DFT relaxed it. It started from the Crystallography Open Database's entry 9006966, which PET-MAD relaxed first."], "structure_relaxed_by_PET_MAD": {"cell_angstrom": [[3.962, 3.962, 0.0], [-11.886, 7.924, 0.0], [0.0, 0.0, 31.227]], "elements": ["K", "K", "K", "K", "K", "F", "F", "F", "F", "F", "Mg", "Mg", "Mg", "Mg", "Mg", "F", "F", "F", "F", "F", "F", "F", "F", "F", "F", "K", "K", "K", "K", "K", "F", "F", "F", "F", "F", "Mg", "Mg", "Mg", "Mg", "Mg", "F", "F", "F", "F", "F", "F", "F", "F", "F", "F", "K", "K", "K", "K", "K", "F", "F", "F", "F", "F", "Mg", "Mg", "Mg", "Mg", "Mg", "F", "F", "F", "F", "F", "F", "F", "F", "F", "F", "Ag", "Ag", "Ag", "Ag", "Ag", "Ag", "Ag", "Ag", "Ag", "Ag", "Ag", "Ag", "Ag", "Ag", "Ag", "Ag", "Ag", "Ag", "Ag", "Ag", "Ag", "Ag", "Ag", "Ag", "Ag", "Ag", "Ag", "Ag", "Ag", "Ag", "Ag", "Ag", "Ag", "Ag", "Ag", "Ag", "Ag", "Ag", "Ag", "Ag", "Ag", "Ag", "Ag", "Ag", "Ag", "Ag", "Ag", "Ag"], "positions_angstrom": [[-7.924, 7.924, 5.567], [-3.962, 3.962, 5.567], [-3.962, 7.924, 5.567], [-11.886, 7.924, 5.567], [0.0, 3.962, 5.567], [-5.943, 9.905, 5.5], [-1.981, 5.943, 5.5], [-5.943, 5.943, 5.5], [1.981, 1.981, 5.5], [-1.981, 1.981, 5.5], [-5.943, 9.906, 7.466], [-1.981, 5.943, 7.466], [-5.943, 5.943, 7.466], [1.981, 1.981, 7.466], [-1.981, 1.981, 7.466], [-7.924, 9.905, 7.494], [-3.962, 5.943, 7.494], [-7.924, 5.943, 7.494], [0.0, 1.981, 7.494], [0.0, 5.943, 7.494], [-5.943, 7.924, 7.494], [-1.981, 3.962, 7.494], [-5.943, 3.962, 7.494], [-9.905, 7.924, 7.494], [1.981, 3.962, 7.494], [-7.924, 7.924, 9.465], [-3.962, 3.962, 9.465], [-3.962, 7.924, 9.465], [0.0, 0.0, 9.465], [0.0, 3.962, 9.465], [-5.943, 9.905, 9.465], [-1.981, 5.943, 9.465], [-5.943, 5.943, 9.465], [1.981, 1.981, 9.465], [-1.981, 1.981, 9.465], [-5.942, 9.907, 11.451], [-1.98, 5.944, 11.448], [-5.942, 5.945, 11.45], [1.983, 1.982, 11.451], [-1.979, 1.982, 11.45], [-7.923, 9.905, 11.477], [-3.962, 5.944, 11.474], [-7.924, 5.945, 11.474], [0.002, 1.982, 11.475], [0.002, 5.943, 11.472], [-5.943, 7.926, 11.476], [-1.981, 3.962, 11.475], [-5.944, 3.963, 11.474], [-9.906, 7.925, 11.478], [1.983, 3.962, 11.476], [-7.921, 7.925, 13.479], [-3.959, 3.962, 13.474], [-3.959, 7.926, 13.476], [0.004, 0.0, 13.479], [0.004, 3.962, 13.476], [-5.941, 9.904, 13.462], [-1.983, 5.939, 13.452], [-5.943, 5.95, 13.458], [1.982, 1.981, 13.462], [-1.974, 1.98, 13.458], [-5.937, 9.908, 15.408], [-1.972, 5.95, 15.395], [-5.944, 5.94, 15.403], [1.988, 1.985, 15.407], [-1.983, 1.977, 15.403], [-7.914, 9.931, 15.502], [-3.957, 5.956, 15.497], [-7.926, 5.923, 15.498], [-0.001, 1.959, 15.507], [0.004, 5.946, 15.473], [-5.966, 7.92, 15.508], [-1.971, 3.964, 15.498], [-5.933, 3.964, 15.47], [-9.878, 7.932, 15.501], [1.966, 3.958, 15.499], [1.216, 5.834, 18.496], [-6.04, 15.089, 18.429], [-1.416, 6.495, 18.498], [3.197, 7.822, 18.316], [-8.026, 13.107, 18.342], [-4.711, 9.793, 18.428], [-0.093, 11.109, 18.318], [0.561, 8.474, 18.336], [-7.372, 10.443, 18.388], [-2.729, 11.773, 18.346], [-2.076, 9.127, 18.495], [-5.392, 12.427, 18.386], [1.686, 7.358, 20.896], [-9.536, 12.633, 20.921], [-0.951, 8.012, 20.934], [-0.299, 5.362, 20.933], [-7.566, 14.614, 20.872], [-4.257, 11.315, 20.889], [-3.603, 8.667, 20.914], [1.014, 9.993, 20.896], [-6.902, 11.973, 20.879], [-6.244, 9.334, 20.892], [-1.619, 10.661, 20.9], [-4.922, 13.952, 20.902], [2.162, 8.853, 23.374], [2.822, 6.211, 23.374], [-0.48, 9.513, 23.374], [0.181, 6.872, 23.374], [0.841, 4.23, 23.374], [-3.782, 12.815, 23.374], [-3.121, 10.174, 23.374], [-2.461, 7.532, 23.374], [-6.423, 13.475, 23.374], [-5.763, 10.834, 23.374], [-5.102, 8.192, 23.374], [-8.404, 11.494, 23.374], [1.281, 5.771, 25.727], [-5.983, 15.016, 25.727], [-1.36, 6.432, 25.727], [3.262, 7.752, 25.727], [-7.964, 13.035, 25.727], [-4.662, 9.733, 25.727], [-0.04, 11.054, 25.727], [0.621, 8.413, 25.727], [-7.303, 10.394, 25.727], [-2.681, 11.714, 25.727], [-2.021, 9.073, 25.727], [-5.322, 12.375, 25.727]]}, "structure_relaxed_by_DFT": {"cell_angstrom": [[3.962, 3.962, 0.0], [-11.886, 7.924, 0.0], [0.0, 0.0, 31.227]], "elements": ["K", "K", "K", "K", "K", "F", "F", "F", "F", "F", "Mg", "Mg", "Mg", "Mg", "Mg", "F", "F", "F", "F", "F", "F", "F", "F", "F", "F", "K", "K", "K", "K", "K", "F", "F", "F", "F", "F", "Mg", "Mg", "Mg", "Mg", "Mg", "F", "F", "F", "F", "F", "F", "F", "F", "F", "F", "K", "K", "K", "K", "K", "F", "F", "F", "F", "F", "Mg", "Mg", "Mg", "Mg", "Mg", "F", "F", "F", "F", "F", "F", "F", "F", "F", "F", "Ag", "Ag", "Ag", "Ag", "Ag", "Ag", "Ag", "Ag", "Ag", "Ag", "Ag", "Ag", "Ag", "Ag", "Ag", "Ag", "Ag", "Ag", "Ag", "Ag", "Ag", "Ag", "Ag", "Ag", "Ag", "Ag", "Ag", "Ag", "Ag", "Ag", "Ag", "Ag", "Ag", "Ag", "Ag", "Ag", "Ag", "Ag", "Ag", "Ag", "Ag", "Ag", "Ag", "Ag", "Ag", "Ag", "Ag", "Ag"], "positions_angstrom": [[-7.924, 7.924, 5.567], [-3.962, 3.962, 5.567], [-3.962, 7.924, 5.567], [-11.886, 7.924, 5.567], [0.0, 3.962, 5.567], [-5.943, 9.905, 5.5], [-1.981, 5.943, 5.5], [-5.943, 5.943, 5.5], [1.981, 1.981, 5.5], [-1.981, 1.981, 5.5], [-5.943, 9.906, 7.466], [-1.981, 5.943, 7.466], [-5.943, 5.943, 7.466], [1.981, 1.981, 7.466], [-1.981, 1.981, 7.466], [-7.924, 9.905, 7.494], [-3.962, 5.943, 7.494], [-7.924, 5.943, 7.494], [0.0, 1.981, 7.494], [0.0, 5.943, 7.494], [-5.943, 7.924, 7.494], [-1.981, 3.962, 7.494], [-5.943, 3.962, 7.494], [-9.905, 7.924, 7.494], [1.981, 3.962, 7.494], [-7.924, 7.924, 9.465], [-3.962, 3.962, 9.465], [-3.962, 7.924, 9.465], [0.0, 0.0, 9.465], [0.0, 3.962, 9.465], [-5.943, 9.905, 9.465], [-1.981, 5.943, 9.465], [-5.943, 5.943, 9.465], [1.981, 1.981, 9.465], [-1.981, 1.981, 9.465], [-5.943, 9.905, 11.448], [-1.981, 5.943, 11.448], [-5.943, 5.944, 11.448], [1.981, 1.981, 11.448], [-1.98, 1.981, 11.448], [-7.924, 9.906, 11.469], [-3.962, 5.944, 11.465], [-7.924, 5.944, 11.468], [0.001, 1.98, 11.466], [0.001, 5.943, 11.47], [-5.943, 7.925, 11.466], [-1.98, 3.962, 11.465], [-5.943, 3.962, 11.469], [-9.905, 7.924, 11.468], [1.982, 3.962, 11.469], [-7.923, 7.924, 13.482], [-3.961, 3.962, 13.482], [-3.961, 7.924, 13.482], [0.0, -0.0, 13.482], [0.0, 3.963, 13.482], [-5.944, 9.905, 13.444], [-1.986, 5.938, 13.441], [-5.942, 5.951, 13.443], [1.98, 1.979, 13.445], [-1.972, 1.982, 13.443], [-5.942, 9.907, 15.393], [-1.977, 5.947, 15.39], [-5.945, 5.94, 15.393], [1.984, 1.982, 15.393], [-1.984, 1.978, 15.393], [-7.92, 9.919, 15.479], [-3.961, 5.95, 15.482], [-7.928, 5.935, 15.476], [-0.001, 1.964, 15.491], [0.002, 5.945, 15.458], [-5.958, 7.923, 15.486], [-1.972, 3.962, 15.481], [-5.94, 3.964, 15.457], [-9.89, 7.928, 15.48], [1.973, 3.957, 15.473], [1.202, 5.829, 18.495], [-6.055, 15.081, 18.44], [-1.433, 6.488, 18.499], [3.183, 7.814, 18.338], [-8.04, 13.101, 18.355], [-4.728, 9.788, 18.441], [-0.108, 11.104, 18.342], [0.548, 8.469, 18.355], [-7.382, 10.443, 18.401], [-2.744, 11.768, 18.359], [-2.091, 9.123, 18.496], [-5.402, 12.427, 18.401], [1.692, 7.344, 20.874], [-9.529, 12.618, 20.889], [-0.944, 7.997, 20.903], [-0.292, 5.346, 20.902], [-7.56, 14.598, 20.861], [-4.25, 11.3, 20.873], [-3.596, 8.651, 20.892], [1.02, 9.978, 20.877], [-6.896, 11.958, 20.863], [-6.238, 9.318, 20.869], [-1.612, 10.647, 20.874], [-4.915, 13.937, 20.877], [2.164, 8.862, 23.309], [2.825, 6.22, 23.309], [-0.477, 9.522, 23.309], [0.183, 6.881, 23.309], [0.844, 4.239, 23.309], [-3.779, 12.824, 23.309], [-3.118, 10.182, 23.309], [-2.458, 7.541, 23.309], [-6.42, 13.484, 23.309], [-5.76, 10.843, 23.309], [-5.1, 8.202, 23.309], [-8.401, 11.503, 23.309], [1.284, 5.78, 25.662], [-5.98, 15.025, 25.662], [-1.358, 6.44, 25.662], [3.265, 7.761, 25.662], [-7.961, 13.044, 25.662], [-4.659, 9.742, 25.662], [-0.037, 11.063, 25.662], [0.624, 8.422, 25.662], [-7.301, 10.403, 25.662], [-2.678, 11.723, 25.662], [-2.018, 9.082, 25.662], [-5.32, 12.384, 25.662]]}, "run_times": ["search of a film's placings with PET-MAD (123 atoms): 45 s on 16 vCPUs (Intel Xeon).", "r²SCAN+rVV10 relaxation of a slab, 5 runs (48 to 123 atoms): 77 to 224 s each on 16 vCPUs (AMD EPYC).", "r²SCAN+rVV10 levels of a slab (123 atoms): 148 s on 16 vCPUs (Intel Xeon)."]}